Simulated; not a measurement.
{"formula": "Sr2CuZnO2Se2", "space_group": "P3m1", "property": "surface energy and work function", "of": {"face": "(0 0 0 1)", "terminations": ["Sr, with O at 0.67 Å beneath it as cut", "Se, with Zn at 0.94 Å beneath it as cut"]}, "method": {"name": "r²SCAN on a slab", "program": "dft", "known_error": "In our r²SCAN tests, work functions were 0.2 eV too low on average and up to 0.7 (37 faces of 16 crystals), and five elements' mean surface energies within 21% of measurement; compounds' are untested."}, "notes": ["The surface stress is rough: in our test on one face of a metal, it went from 0.8 to 1.9 N/m with the mesh and the thickness.", "The cut breaks 21.6 Sr–Se (3.33 Å) bonds per nm², for the two new faces together.", "The slab's two sides differ, so its energy and stress are their means, and any pair of numbers is in the order of the terminations.", "The slab is bare and stoichiometric. A learned potential (PET-OMat) chose its cut and starting positions, from which r²SCAN relaxed it, with its middle held. A reconstruction may have been missed, and no other thickness was tried.", "The remaining notes are on the crystal's structure and ground state.", "r²SCAN binds monovalent Cu in oxides too weakly against divalent Cu and the metal, by about 0.1 eV for each Cu atom in our test against measurement. So it makes Cu₂O unstable against CuO and Cu, though the real one is stable."], "caution": "Some of these results are doubtful; see the notes after them.", "structure": {"cell": {"a": 4.001, "c": 11.68}, "sites": [["Sr", "1a", 0, 0, 0], ["Sr", "1b", "1/3", "2/3", 0.4915], ["Cu", "1c", "2/3", "1/3", 0.219], ["Zn", "1c", "2/3", "1/3", 0.7139], ["O", "1c", "2/3", "1/3", 0.057], ["O", "1c", "2/3", "1/3", 0.5519], ["Se", "1a", 0, 0, 0.2851], ["Se", "1b", "1/3", "2/3", 0.7942]], "relaxed_in": "r²SCAN", "starting_structure": "a calculated one from the Open Quantum Materials Database", "slab": {"atoms": 8, "thickness_A": 11.7, "surface_cell": {"a": 4.0, "b": 4.0, "gamma": 120.0}}}, "values": {"mean_surface_energy_J_per_m2": 0.81, "work_function_eV": [2.28, 7.0], "mean_tensile_surface_stress_averaged_over_directions_N_per_m": -0.2, "outer_atoms_move_out_from_slab_middle_A": [{"Sr": -0.32}, {"Se": -0.01}]}, "ground_state": {"method": "r²SCAN", "program": "dft", "energy_above_hull_meV_per_atom": 53, "magnetic_order": "ferromagnetic", "kind_of_order_is_decided_in_this_method": false}, "notes_on_the_results": {"notes": ["The slab loses the crystal's weak moments, of up to 0.30 μB, so its energy is counted from the crystal without them. A run can lose moments even where they would lower its energy, so a slab with moments may be lower.", "Another cut of this face gives 0.83 J/m², as the mean of its two sides.", "The remaining notes are on the crystal's structure and ground state.", "The magnetic order is undecided, since the lowest states are too close to rank with confidence. DFT often gives a metal weak moments that the real one lacks, so this one's may not be real."]}, "run_times": {"this_property": ["The learned potential PET-OMat, first guess at the structure, which DFT may not use (8 atoms): 9 s on 4 vCPUs (Intel Xeon).", "The learned potential PET-OMat, screening and relaxations of candidate slabs, 3 runs (at most 96 atoms): from 44 s (1 face) to 7.2 min (13 faces) on 16 vCPUs, summing to 9.4 min.", "r²SCAN relaxation in a fixed cell, 6 runs (spin-polarised, cell with vacuum): from 10 s (8 atoms, 81 k-points, 5 steps) to 10 min (64 atoms, 15 k-points, 9 steps) on 16 vCPUs (AMD EPYC), summing to 17 min.", "r²SCAN single point, 7 runs (spin-polarised): from 31 s (8 atoms, 1,176 k-points) to 8.9 min (64 atoms, 35 k-points, cell with vacuum) on 16 vCPUs, summing to 24 min.", "r²SCAN single point, 3 runs (8 atoms): from 12 s (196 k-points, cell with vacuum) to 34 s (1,176 k-points) on 4 vCPUs, summing to 77 s.", "Together these used 13 vCPU-hours.", "These runs were for 5 cuts of its faces together."]}}